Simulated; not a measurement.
{"property": "adsorption energy", "adsorbate": "PhEt", "adsorbate_name": "ethylbenzene", "adsorbate_formula": "C8H10", "surface": "bare Cu(111)", "series": ["Adsorption of substituted benzenes on bare Cu(111), changing the substituent", "Adsorption of PhEt on the metals, nitrides and oxides that meet in selective deposition, changing the surface"], "definition": "The energy of the slab with one adsorbate, less those of the relaxed clean slab and the free adsorbate, so that a negative one means binding. It has no zero-point, thermal or spin–orbit term.", "method": "Plane-wave PAW DFT, with a dipole correction and Gaussian smearing of 0.2 eV, extrapolated to none. r²SCAN+rVV10 relaxed the slabs at a cutoff of 570 eV with a shifted 2×2 mesh, and their energies are single points with a shifted 3×3 mesh. rev-vdW-DF2 and vdW-DF2 each relaxed the lowest structure and its references again, with no search of its own (so a looser form may be lower in it) and with the slab scaled to its own lattice, at 510 eV (570 for vdW-DF2). The free adsorbate is in a box, at Γ with 0.01 eV of smearing, relaxed from a conformer that the learned potential OrbMol chose. The DFT code's cutoffs are the middle of a smooth edge, and its single points have its search for lower electronic states. The slab's runs have no spin.", "slab": "The slab was cut from the bulk crystal, with 4 atomic layers. The lowest 2 are held at the bulk's places. Its pattern was then repeated in a wider cell. Its cell has 108 Cu, and one adsorbate on one side, which is 0.67 per nm².", "search": "The learned potential PET-MAD with D3 and another learned potential proposed poses from 240 starts and 58 further moves. DFT took a few steps in 8 trials, and went on to relax 3. The search was for the whole molecule, and didn't look for its reactions, whose products may lie much lower. Starts were put in contact, so a barrier may lie between the gas and a structure here.", "known_errors": "Against 16 measured energies of NH₃ and small organic molecules on Cu, Ag, Au and Pt, r²SCAN+rVV10 failed our check. It missed them by 0.22 eV on average (31% of their mean), always binding too strongly, and changes between like cases by 0.22 eV (42%). The other methods' errors in the energies were 11% in rev-vdW-DF2, 34% in vdW-DF2 and 55% in RPBE (4 cases). Against the RPA on its own structures, on Cu, Ru, Mo and TiN, r²SCAN+rVV10 bound molecules more strongly by 0.42 eV on average (44%, in 38 cases), and atoms and radicals by 0.45 eV (12%, in 17). rev-vdW-DF2 did so by 21% and 13%. In 70 random cases, two searches that were at least as thorough as this one differed by over 0.05 eV in five (by up to 1.2 eV, or about 50%), and in a sixth only one of them found a minimum with the molecule whole. So a lower structure is missed in a few per cent or more. In 25 cases, 1.3 to 2 times the area moved the energy by 0.02 eV on average (1%), and 0.19 at most. On ten metallic faces two more held layers moved CO's and O's energies by 0.06 eV on average (2%), and by 0.13 at most.", "adsorption_energy_eV": {"r²SCAN+rVV10": -1.05, "rev-vdW-DF2": -0.76, "vdW-DF2": -0.55}, "agreement": "The 3 functionals agree on the sign. They span 0.50 eV, or 48% of r²SCAN+rVV10's value.", "log10_of_the_desorption_rate_per_s": {"about": "Only an estimate, which takes the binding energy for the barrier. Its prefactor of 1e16 per second is assumed, and could be off by two or three powers of ten. Each 0.1 eV of error in the energy is about another, and r²SCAN+rVV10 mostly binds too strongly, so the true rate is probably higher, and may lie outside the range. A reaction may come first.", "150 °C": {"r²SCAN+rVV10": 3, "range_over_the_functionals": [3, 9]}, "300 °C": {"r²SCAN+rVV10": 7, "range_over_the_functionals": [7, 11]}}, "in_r²SCAN+rVV10": {"geometry": {"about": "A bond here is a distance within 0.4 Å of the sum of two covalent radii, or 0.3 Å with H, and a partial one within about 0.7 Å.", "binding": "Its C is near enough to the surface's Cu for a long or partial bond.", "bonds_to_the_surface": {"adsorbate C (which had bonds to 2 C and 1 H) to surface Cu": {"ang": [2.54], "bond_index_ICOBI": [0.06]}}, "height_of_its_lowest_C_over_the_outermost_Cu_ang": 2.6, "its_most_changed_bonds_free_and_adsorbed_ang": {"C–H": [[1.093, 1.107], [1.091, 1.095], [1.093, 1.095], [1.085, 1.083]], "C–C": [[1.531, 1.518], [1.39, 1.4], [1.395, 1.404], [1.389, 1.398]]}, "angles_free_and_adsorbed_deg": {"at its bonded C": [[119.5, 120.2, 120.2], [119.0, 120.4, 120.4]]}, "largest_move_in_the_slab_but_for_H_ang": {"Cu": 0.06}, "shortest_distance_to_its_periodic_images_ang": 6.18}, "parts_of_the_energy_eV": {"straining_the_slab": 0.03, "straining_the_adsorbate": 0.06, "between_its_periodic_images_without_the_slab": 0.0, "joining_the_two_in_those_shapes": -1.14}, "rVV10's_term_within_the_whole_eV": -0.65, "bader_charges_e": {"net_on_the_adsorbate's_atoms": 0.02, "at_its_closest_bonds_before_and_after": {"adsorbate C (which had bonds to 2 C and 1 H)": [-0.01, -0.07], "surface Cu": [-0.03, 0.06]}}, "dipole_of_the_free_adsorbate_debye": 0.44, "work_function_clean_and_covered_eV": [4.94, 4.22], "d_band_centre_of_the_clean_site_from_the_fermi_level_eV": {"Cu": -2.6}, "other_relaxed_structures": [{"binding": "Its C is near enough to the surface's Cu for a long or partial bond.", "closest_bonds": ["adsorbate C (which had bonds to 2 C and 1 H) to surface Cu, 2.57 Å"], "energy_from_the_same_zero_eV": -1.0}], "structure": {"about": "In Å, from the slab's nearest atom, with z along the outward normal.", "cell_ang": [[13.081, 0.0, 0.0], [-6.541, 11.329, 0.0], [0.0, 0.0, 30.0]], "adsorbate": ["C 0.54 1.33 3.54", "C -0.13 0.00 3.23", "C -1.61 0.05 2.99", "C -2.32 1.25 2.87", "C -3.71 1.25 2.70", "C -4.41 0.05 2.62", "C -3.71 -1.16 2.71", "C -2.33 -1.15 2.87", "H 1.61 1.18 3.69", "H 0.44 2.03 2.71", "H 0.13 1.79 4.43", "H 0.34 -0.45 2.34", "H 0.06 -0.72 4.03", "H -1.80 2.20 2.97", "H -4.25 2.19 2.67", "H -5.50 0.05 2.58", "H -4.25 -2.10 2.68", "H -1.79 -2.10 2.97"], "nearest_atoms_of_the_slab": ["Cu 0.00 0.00 0.00", "Cu -4.40 0.01 0.08", "Cu -4.38 2.54 0.01", "Cu -4.38 -2.53 0.01", "Cu 0.00 2.54 0.02", "Cu -2.17 1.29 0.05", "Cu -2.18 -1.28 0.05", "Cu -6.58 1.27 0.01", "Cu 2.17 -1.26 0.02", "Cu -6.58 -1.26 0.01", "Cu -0.01 -2.53 0.02", "Cu 2.17 1.27 0.02", "Cu -2.19 3.80 0.02", "Cu -2.19 -3.79 0.02", "Cu 2.17 3.78 0.03", "Cu -6.56 3.78 0.03", "Cu -4.38 5.04 0.03", "Cu -6.56 -3.77 0.03"]}}, "as_the_other_functionals_relaxed_it": {"rev-vdW-DF2": {"lattice_longer_by_percent": 1.3, "binding": "No atom of it is within bonding distance of the surface, and it has no ordinary hydrogen bond.", "distance_from_its_C_to_Cu_ang": 2.79}, "vdW-DF2": {"lattice_longer_by_percent": 5.4, "binding": "No atom of it is within bonding distance of the surface, and it has no ordinary hydrogen bond.", "distance_from_its_H_to_Cu_ang": 2.77}}, "orbital_levels_from_the_vacuum_eV": {"about": "An empty level within 1.2 eV of the vacuum is left out.", "r²SCAN+rVV10": {"free_adsorbate": {"highest_filled": -6.14}}}, "runs_below": "They are those on the slab with its adsorbate, and any that ran out of memory. The references' had like inputs, and are left out with their warnings. The first steps were stopped after six on purpose, which the DFT code can call a failure.", "run_times": ["run in the DFT code that needed more memory, 2 runs: 31 to 427 s each on 8 vCPUs (AMD EPYC).", "relaxations with a learned potential, and not DFT (126 atoms): 27 s on one shared H100.", "search for poses with the learned potential PET-MAD-S 1.6.0 and D3 (126 atoms): 1,836 s on 16 vCPUs (Intel Xeon).", "r²SCAN+rVV10 first steps from several poses in the DFT code, 2 runs (126 atoms): 2,626 to 3,247 s each on 8 vCPUs (AMD EPYC).", "r²SCAN+rVV10 relaxation, 3 runs (126 atoms): 252 to 2,797 s each on 8 vCPUs (AMD EPYC, Intel Xeon).", "r²SCAN+rVV10 single point, 2 runs (126 atoms): 556 to 917 s each on 16 vCPUs (AMD EPYC, Intel Xeon).", "rev-vdW-DF2 relaxation (126 atoms): 735 s on 8 vCPUs (AMD EPYC).", "rev-vdW-DF2 single point (126 atoms): 114 s on 16 vCPUs (AMD EPYC).", "vdW-DF2 relaxation (126 atoms): 1,175 s on 16 vCPUs (Intel Xeon).", "vdW-DF2 single point (126 atoms): 108 s on 32 vCPUs (AMD EPYC)."]}